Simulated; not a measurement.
{"formula": "Cs2Tl3InI6", "space_group": "C2/m", "property": "electric field gradients and quadrupole couplings", "method": {"name": "r²SCAN+rVV10", "program": "dft", "known_error": "In our tests on 74 crystals, 83 quadrupole couplings of various elements lay typically 10% from the measured ones, and within 25% four times in five, though small ones can be far off."}, "notes": ["The gradients are for atoms at rest. Vzz is the tensor's principal value of largest size. A coupling is the size of eQVzz/h, for the isotope's tabulated quadrupole moment Q (Stone, IAEA, INDC(NDS)-0833, 2021). A site's number counts its element's sites in the structure's order.", "Spin–orbit coupling is left out, which can move the gradients at and beside Tl, In and I. In our tests it moved some heavy elements' by next to nothing, and Bi's in Bi₂Se₃ by over half.", "We haven't compared a gradient at Tl1 and Tl2 with measurement, so the known error doesn't cover it.", "The remaining notes are on the crystal's structure and ground state.", "Without spin–orbit coupling, the gap in r²SCAN+rVV10 of a halide of Tl or Pb is typically about 10% too narrow.", "With spin–orbit coupling a gap in r²SCAN+rVV10 is usually too narrow, so it needn't be nearer the real one than the gap without."], "caution": "Some of these results are doubtful; see the notes after them.", "structure": {"cell": {"a": 22.113, "b": 5.053, "c": 10.228, "beta": 103.18}, "sites": [["Cs", "4i", 0.3361, 0, 0.1728], ["Tl", "2a", 0, 0, 0], ["Tl", "4i", 0.3299, 0, 0.6656], ["In", "2c", 0, 0, 0.5], ["I", "4i", 0.1608, 0, 0.0958], ["I", "4i", 0.1622, 0, 0.5592], ["I", "4i", 0.4909, 0, 0.7435]], "relaxed_in": "r²SCAN+rVV10", "starting_structure": "a calculated one from the Alexandria database"}, "values": {"sites": {"Cs": {"Vzz_1e21_V_per_m2": -1.85, "asymmetry": 0.75, "isotope": "133Cs", "quadrupole_coupling_size_MHz": 0.154, "highest_NQR_line_MHz": 0.031}, "Tl1": {"Vzz_1e21_V_per_m2": -5.25, "asymmetry": 0.01}, "Tl2": {"Vzz_1e21_V_per_m2": -2.17, "asymmetry": 0.94}, "In": {"Vzz_1e21_V_per_m2": -1.72, "asymmetry": 0.14, "isotope": "115In", "quadrupole_coupling_size_MHz": 32.1, "highest_NQR_line_MHz": 5.33}, "I1": {"Vzz_1e21_V_per_m2": 1.7, "asymmetry": 0.8, "Vzz_axis": "at 26° to its shortest bond (to Tl)", "isotope": "127I", "quadrupole_coupling_size_MHz": 28.3, "highest_NQR_line_MHz": 7.73}, "I2": {"Vzz_1e21_V_per_m2": 5.85, "asymmetry": 0.19, "Vzz_axis": "towards a neighbouring In", "isotope": "127I", "quadrupole_coupling_size_MHz": 97.3, "highest_NQR_line_MHz": 29.0}, "I3": {"Vzz_1e21_V_per_m2": -6.13, "asymmetry": 0.16, "Vzz_axis": "along its bonds to Cs and Tl", "isotope": "127I", "quadrupole_coupling_size_MHz": 102, "highest_NQR_line_MHz": 30.4}}}, "ground_state": {"method": "r²SCAN+rVV10", "program": "dft", "energy_above_hull_meV_per_atom": 52, "magnetic_order": "none"}, "notes_on_the_results": {"notes": ["By Löwdin's projections, I1's p orbital along the axis of Vzz holds 1.76 electrons, and the two across it 1.77 each on average; I2's p orbital along the axis of Vzz holds 1.74 electrons, and the two across it 1.77 each on average; I3's p orbital along the axis of Vzz holds 1.77 electrons, and the two across it 1.75 each on average. These counts move charge from anions to cations, so they compare only between sites with like neighbours, and to about 0.03 electron. In our tests an imbalance of under 0.2 electron followed the gradient poorly.", "Where the asymmetry is near 1, Vzz's sign and axis say little."]}, "run_times": {"this_property": ["r²SCAN+rVV10 single point with electric field gradients (12 atoms, 80 k-points): 15 s on 16 vCPUs (AMD EPYC).", "r²SCAN+rVV10 single point (12 atoms, 80 k-points): 28 s on 16 vCPUs (Intel Xeon).", "Together these used 11 vCPU-minutes."]}}